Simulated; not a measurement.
{"formula": "TiTa2Te4", "space_group": "C2/m", "property": "orbital make-up of the electronic states", "method": {"name": "r²SCAN, with Löwdin's projections of the states", "program": "our DFT code", "known_error": "In our tests on 61 crystals, our DFT code and VASP agreed within 0.05 eV on a centre and 1 point on a share nine times in ten, but another choice of orbitals often changes a share by 10 to 60% of itself, and typically moves a centre by 0.1 eV, or by 0.3 for an early metal's d and 0.7 for a metal's p."}, "notes": ["Our DFT code projects the states on free atoms' orbitals, made orthogonal by Löwdin's method, and our own script averages over energy, so counts and shares are approximate.", "A shell's centre is the mean energy of the middle 80% of its filled states, over all its element's atoms, and its marks are the means around their 10% and 90% points. Its count includes its share of the bonds, so a formally empty shell has one too.", "Energies are from the Fermi level, and states are counted down to −17 eV. A shell may have gaps between its marks, so its centre is a mean and needn't be a level. Weight in a distant band can pull a mark far out, and the centre too.", "Densities of states are of both spins, and are converged to about 5%, except beside narrow peaks and in dips. Those at the Fermi level are averaged over about 0.1 eV, so beside a steep edge they take in its tail.", "The rest of the states lies in shells that aren't named, such as most elements' outer s, or in no orbital, as between the atoms. Most metals' empty p shells aren't projected on, so their neighbours' counts and shares take in part of that weight.", "These states are calculated without spin–orbit coupling, which would split Ta 5d and Te 5p.", "The remaining notes are on the crystal's structure and ground state.", "r²SCAN can give a metal moments that are too large, or that the real one lacks, and can choose the wrong order."], "values": {"filled_shells": {"Ti 3d": {"electrons_per_atom": 2.9, "centre_eV": -1.58, "lower_mark_eV": -5.0, "upper_mark_eV": -0.2}, "Ta 5d": {"electrons_per_atom": 4.1, "centre_eV": -2.46, "lower_mark_eV": -6.9, "upper_mark_eV": -0.5}, "Te 5s": {"electrons_per_atom": 1.7, "centre_eV": -11.97, "lower_mark_eV": -12.9, "upper_mark_eV": -8.9}, "Te 5p": {"electrons_per_atom": 4.3, "centre_eV": -3.68, "lower_mark_eV": -5.7, "upper_mark_eV": -1.7}}, "states_at_the_fermi_level_per_eV_per_atom": 0.37, "mean_states_per_eV_per_atom_in_ranges_from_the_fermi_level": {"−1.5 to 0 eV": 0.62, "−0.3 to 0 eV": 0.6, "0 to 0.3 eV": 0.37, "0 to 1.5 eV": 0.5}, "shares_at_the_fermi_level_percent": {"Ta 5d": 52, "Ti 3d": 23, "Te 5p": 21, "Te 5s": 1, "the rest": 3}, "states_at_the_fermi_level_per_eV_per_atom_of_its_element": {"Ti 3d": 0.6, "Ta 5d": 0.68, "Te 5s": 0.005, "Te 5p": 0.14}}, "structure": {"cell": {"a": 15.145, "b": 3.672, "c": 6.757, "beta": 114.33}, "sites": [["Ti", "2a", 0, 0, 0], ["Ta", "4i", 0.2546, 0, 0.3304], ["Te", "4i", 0.1016, 0, 0.4501], ["Te", "4i", 0.3571, 0, 0.0208]], "relaxed_in": "r²SCAN", "starting_structure": "a calculated one from the Alexandria database"}, "ground_state": {"method": "r²SCAN", "program": "our DFT code", "energy_above_hull_meV_per_atom": 42, "magnetic_order": "antiferromagnetic"}, "notes_on_the_results": {"notes": ["Within 1.5 eV of the Fermi level the density of states, per eV and atom and averaged over about 0.1 eV, is highest (0.93) at −1.15 eV. It stays above half of that from −1.38 to −0.68 eV. Within 1.5 eV of the Fermi level it is lowest (0.16) at +0.50 eV."]}, "run_times": {"this_property": ["Our DFT code, r²SCAN single point with density of states (14 atoms, 10×10×10 k-mesh, 19×19×19 k-mesh for the density of states, spin-polarised): 11 min on 16 vCPUs (AMD EPYC)."]}}